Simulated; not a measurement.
{"formula": "Y2NiAs2", "space_group": "P6_3/mmc", "property": "surface energy and work function", "of": {"face": "(0 0 0 1)", "termination": "half a plane of As, with Y at 1.68 Å beneath it as cut"}, "method": {"name": "r²SCAN on a slab", "program": "dft"}, "notes": ["The cut leaves half of one plane on each side, and a face that ends in a whole plane can have very different values.", "The cut breaks 20.8 Y–As (2.89 Å) bonds per nm², for the two new faces together.", "The slab is bare and stoichiometric. A learned potential (PET-OMat) chose its cut and starting positions, from which r²SCAN relaxed it, with its middle held."], "caution": "Some of these results are doubtful; see the notes after them.", "values": {"surface_energy_J_per_m2": null, "work_function_eV": null}, "structure": {"cell": {"a": 4.079, "c": 14.317}, "sites": [["Y", "4f", "1/3", "2/3", 0.6173], ["Ni", "2b", 0, 0, 0.25], ["As", "2a", 0, 0, 0], ["As", "2c", "1/3", "2/3", 0.25]], "relaxed_in": "r²SCAN", "starting_structure": "a calculated one from the Open Quantum Materials Database", "slab": {"atoms": 20, "thickness_A": 14.3, "surface_cell": {"a": 4.08, "b": 7.07, "gamma": 90.0}}}, "ground_state": {"method": "r²SCAN", "program": "dft", "energy_above_hull_meV_per_atom": 36, "magnetic_order": "none"}, "notes_on_the_results": {"notes": ["More than 3.5 Å below the face, neighbouring atoms move 0.5 Å against each other as the slab relaxes, so it may no longer be a piece of this crystal. So its figures are unreliable, and none is given as a value."], "on_the_method": {"known_error": "None applies, since it gives no value."}}, "run_times": {"this_property": ["The learned potential PET-OMat, first guess at the structure, which DFT may not use (10 atoms): 11 s on 4 vCPUs (AMD EPYC).", "The learned potential PET-OMat, screening and relaxations of candidate slabs, 3 runs (at most 112 atoms): from 26 s (1 face) to 2.8 min (14 faces) on 16 vCPUs, summing to 4.1 min.", "r²SCAN relaxation in a fixed cell, 5 runs (cell with vacuum): from 10 s (10 atoms, 81 k-points, 4 steps) to 1.8 min (60 atoms, 15 k-points, 6 steps) on 16 vCPUs, summing to 5.0 min.", "r²SCAN single point, 7 runs: from 16 s (20 atoms, 112 k-points, cell with vacuum) to 1.8 min (60 atoms, 28 k-points, cell with vacuum) on 16 vCPUs, summing to 6.4 min.", "r²SCAN single point, 2 runs (10 atoms): 11 s (980 k-points) and 14 s (196 k-points, cell with vacuum) on 4 vCPUs (AMD EPYC).", "Together these used 4.2 vCPU-hours.", "These runs were for 5 cuts of its faces together."]}}